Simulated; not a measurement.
{"formula": "Sr2Ag3Ga2", "space_group": "Cmcm", "property": "Bader charges", "method": {"name": "r²SCAN, with Bader's analysis of the density", "program": "our DFT code", "known_error": "In our tests on over 100 crystals, our DFT code's and VASP's mean charges of an element differed by 0.01 e in the median, and by about 0.3 e at most, in perchlorates, where our DFT code's match a calculation with all the electrons."}, "notes": ["Sites are numbered by element in the order of the structure's list, and are given only where an element's atoms differ by 0.05 e or more.", "A Bader charge is not an oxidation state: in a salt it's usually smaller, and in an alloy it also counts how the atoms share the space.", "Our own script averages the atoms' charges, and gives any maximum of the density on a bond between two like atoms of a non-metal or metalloid to those atoms.", "Electrons between the atoms, as in an electride, count as an atom's unless the density has a maximum there."], "values": {"mean_charges_e": {"Sr": 1.37, "Ag": -0.76, "Ga": -0.23}, "charges_of_unlike_sites_e": {"Ag1": -0.67, "Ag2": -0.81}, "mean_basin_volumes_Å3": {"Sr": 20.1, "Ag": 28.2, "Ga": 22.1}}, "structure": {"cell": {"a": 4.535, "b": 20.033, "c": 7.439}, "sites": [["Sr", "4c", 0, 0.0583, 0.25], ["Sr", "4c", 0, 0.8399, 0.25], ["Ag", "4c", 0, 0.2226, 0.25], ["Ag", "8f", 0, 0.4362, 0.0646], ["Ga", "8f", 0, 0.3106, 0.5688]], "relaxed_in": "r²SCAN", "starting_structure": "a calculated one from the Alexandria database"}, "ground_state": {"method": "r²SCAN", "program": "our DFT code", "energy_above_hull_meV_per_atom": 77, "magnetic_order": "none"}, "run_times": {"this_property": ["Our DFT code, r²SCAN single point with Bader charges (14 atoms, 288 k-points): 17 s on 16 vCPUs (AMD EPYC)."]}}